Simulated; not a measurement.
{"material": "amorphous SiO₂/largely crystalline HfO₂ with an oxide layer of 50% Po and 50% Th", "family": "dipole layers between amorphous silica and largely crystalline hafnia", "design": {"dopant": "Th", "codopant": "Po", "share": 50}, "added_cations_1e14_per_cm2": {"Po": 3.63, "Th": 3.63}, "method": "Learned potentials made this structure. NEP89 quenched the two films, and PET-MAD relaxed them, and then, with every mass set to 25 u, melted the middle of the stack at 5000 K, held it at 3200 K for 4.5 ps, cooled it to 1400 K in 9 ps and then to 100 K, and relaxed it. r²SCAN at 500 eV (PAW, Γ point, dipole correction) then relaxed it for up to 12 steps, towards 0.12 eV/Å. Atoms tagged 0 stayed where the potentials put them, and those tagged 2 moved as one body. The undoped stacks' and crystalline oxides' values were calculated beforehand in the DFT code, with the same PAW files. A threshold shift is the vacuum step of a blank, which is the same stack with a layer of HfO₂, less this stack's.", "check_against_measurements": "This method missed its check: for six elements, differences between mean shifts were 0.32 V off, where 0.25 was allowed and predicting no change gives 0.44. That supports a large change's direction, and not its size. The other quantities are unchecked. No measured shift was compared for Po. No measured shift was compared for Th.", "limits": "There is no silicon channel, gate metal or fixed charge, and the layer was put at the interface by hand. The potentials have no explicit long-range electrostatics. PET-MAD's energies favour large dipoles more than r²SCAN's do, so it probably exaggerates differences between layers. The slab's free faces can set its gap. The melt's height is fixed by an assumed volume for each oxide, which the added thickness mostly repeats.", "note": "This is one small glass. Its step scatters from glass to glass by 0.6 to 1.2 V, depending on the layer, so only the mean of many is a prediction. A state's shares are as the DFT code divides it among the atoms, and another division would give other shares.", "zero_of_the_shifts": "The blank only adds HfO₂ to HfO₂, which should shift nothing, yet its vacuum step lies 0.26 ± 0.05 V from that of the stack with no layer, for an unknown cause. So the zero of these shifts is unsure by about that much, and those from the blank were mostly more negative than the measured ones.", "threshold_shift_of_all_cells_V": {"mean": -0.834, "standard_error": 0.07, "cells": 127, "mean_from_the_stack_with_no_layer": -0.569}, "r2SCAN": {"vacuum_step_hafnia_less_silica_eV": -0.684, "slab_gap_eV": 3.25, "highest_filled_state_shares": {"O": 0.92, "Si": 0.01, "Hf": 0.02, "Th": 0.02, "Po": 0.03}, "lowest_empty_state_shares": {"O": 0.48, "Si": 0.03, "Hf": 0.02, "Th": 0.01, "Po": 0.46}, "threshold_shift_V": -1.319, "largest_force_left_eV_per_angstrom": 0.207, "dopants": {"Po": {"effective_coordination_number": 3.56, "oxygen_bond_angstrom": 2.095, "share_of_its_oxygens_on_Si": 0.53, "share_of_its_oxygens_on_Hf": 0.33}, "Th": {"effective_coordination_number": 6.03, "oxygen_bond_angstrom": 2.356, "share_of_its_oxygens_on_Si": 0.48, "share_of_its_oxygens_on_Hf": 0.57}}, "Si_O_Si_bridges": 37, "oxygens_on_one_Si": 22, "O_O_bonds": 0}, "structure_from_the_learned_potentials": {"cell_angstrom": [10.5, 10.5, 31.0], "elements": "O O Si O Si Si Si O O O O Si O O O O O O O Si O Si O Si O Si Si O O Si O Si O O O O O Si O O Si O Si Si O O Si O O O O Si Si O O O Si O Si O O O O O O O O Si O Si Si O Hf O O Hf O Hf O O Hf O Hf O O O O O Hf Hf O O Hf O O O O Hf O O Hf O O O O O O O Hf Hf O O O O Hf O Hf O Hf Hf O O Hf Hf Hf O O Hf O O Hf O Hf O O O O Hf O Hf O O O O O O O O O O O O O Th Po O Po O O Th Th Th O Po Po O O O", "tags": "011100011011011010010101011011011011110001000101111110110001100010011101221111111222212112211211212112111122122121222221122211212222211122112121111111111111111111111111", "positions_angstrom": [[1.367, 3.552, 9.526], [1.723, 7.381, 12.679], [6.863, 4.895, 10.025], [6.559, 4.44, 16.309], [2.68, 0.043, 7.731], [1.785, 3.06, 8.03], [7.221, 2.867, 6.415], [4.795, 3.109, 17.602], [9.286, 0.66, 10.669], [1.906, 1.447, 7.963], [7.596, 2.356, 13.327], [6.815, 0.908, 13.46], [5.672, 4.278, 9.118], [8.341, 1.676, 21.611], [8.865, 9.013, 11.502], [3.459, 10.0, 9.077], [1.942, 2.198, 11.759], [0.466, 3.497, 7.105], [2.461, 7.602, 9.056], [6.023, 5.971, 16.465], [6.526, 1.433, 6.014], [3.321, 7.543, 12.473], [8.234, 2.994, 7.767], [7.914, 10.278, 10.87], [9.153, 5.465, 7.037], [4.432, 7.777, 15.016], [2.024, 3.7, 16.312], [6.089, 9.77, 7.248], [8.438, 0.451, 17.949], [3.507, 2.966, 18.519], [8.081, 5.749, 9.355], [10.293, 9.917, 11.116], [1.288, 4.778, 11.94], [5.876, 3.805, 6.628], [9.742, 1.985, 19.559], [0.669, 10.197, 12.419], [5.873, 5.799, 10.997], [2.031, 3.628, 11.044], [10.291, 7.312, 8.35], [7.688, 7.738, 7.825], [4.943, 3.433, 7.938], [2.833, 9.834, 20.166], [8.811, 6.591, 8.158], [9.366, 3.856, 6.885], [3.839, 0.305, 6.583], [3.743, 8.362, 11.175], [5.399, 0.698, 6.98], [3.609, 4.106, 10.91], [7.96, 4.975, 13.493], [5.251, 6.378, 15.054], [2.721, 0.37, 14.284], [0.732, 6.043, 12.78], [7.174, 3.772, 12.678], [5.242, 8.067, 9.038], [7.555, 3.853, 11.076], [6.246, 1.281, 16.533], [3.756, 8.474, 9.609], [8.5, 3.417, 5.495], [6.584, 8.789, 8.415], [3.861, 6.034, 12.587], [9.888, 6.476, 11.905], [1.533, 9.385, 7.434], [3.312, 3.668, 7.728], [7.314, 9.8, 9.464], [0.118, 0.397, 15.42], [0.505, 9.265, 9.827], [5.182, 1.82, 8.17], [1.405, 10.444, 20.698], [5.554, 3.959, 12.761], [4.689, 4.93, 11.794], [1.046, 8.33, 8.613], [5.259, 1.245, 13.847], [8.433, 9.673, 23.97], [4.935, 0.608, 25.498], [0.454, 3.436, 15.942], [8.506, 0.378, 20.08], [1.419, 7.056, 21.15], [5.015, 5.636, 20.01], [5.004, 6.299, 17.713], [9.476, 8.856, 16.802], [10.184, 3.003, 21.244], [10.18, 5.541, 23.689], [1.428, 4.422, 23.974], [3.183, 0.285, 23.686], [3.181, 5.532, 23.68], [4.909, 6.915, 21.58], [10.183, 0.29, 23.678], [6.46, 4.127, 19.71], [6.881, 2.906, 17.76], [6.683, 7.008, 25.071], [1.431, 0.607, 25.499], [4.85, 4.236, 21.748], [5.013, 0.181, 20.062], [1.428, 3.049, 25.449], [6.622, 1.599, 19.569], [9.728, 7.081, 19.558], [4.928, 3.05, 25.453], [8.429, 5.483, 19.967], [3.18, 3.006, 23.492], [1.74, 8.112, 17.86], [6.631, 2.811, 21.337], [8.43, 5.86, 25.505], [3.284, 4.212, 19.598], [1.518, 3.947, 21.88], [10.334, 4.576, 20.004], [1.372, 9.414, 21.978], [10.181, 8.264, 23.492], [6.682, 8.262, 23.488], [6.76, 8.084, 21.351], [10.182, 7.011, 25.077], [4.932, 5.859, 25.494], [4.929, 9.423, 21.732], [10.183, 3.014, 23.491], [8.375, 4.194, 21.679], [3.183, 7.005, 25.067], [3.182, 8.258, 23.484], [10.184, 1.757, 25.072], [6.684, 0.289, 23.681], [6.683, 1.755, 25.076], [3.221, 2.887, 21.401], [8.503, 9.447, 21.777], [8.433, 0.607, 25.498], [1.432, 9.672, 23.97], [3.182, 1.755, 25.077], [10.083, 8.053, 21.317], [4.962, 1.648, 21.662], [8.432, 8.302, 25.444], [3.167, 8.083, 21.362], [4.931, 8.3, 25.442], [8.434, 3.049, 25.446], [4.932, 4.417, 23.974], [6.683, 5.537, 23.682], [8.432, 4.424, 23.976], [2.991, 3.102, 15.107], [8.893, 7.663, 14.462], [8.433, 6.902, 21.689], [1.434, 8.301, 25.443], [4.933, 9.671, 23.97], [8.561, 2.628, 16.45], [3.755, 8.072, 17.734], [1.434, 5.86, 25.5], [3.006, 7.662, 15.766], [6.677, 3.01, 23.495], [10.412, 6.283, 16.972], [6.819, 0.306, 11.903], [4.18, 8.368, 13.557], [7.506, 10.326, 14.398], [3.642, 1.77, 19.588], [3.486, 7.061, 19.536], [8.392, 4.537, 18.144], [2.25, 2.575, 17.56], [6.719, 6.718, 19.804], [7.372, 6.87, 16.538], [0.607, 8.038, 15.773], [10.138, 1.533, 17.148], [4.628, 9.705, 18.345], [8.161, 7.06, 12.758], [2.32, 5.073, 17.054], [5.19, 8.806, 16.003], [1.222, 6.044, 18.911], [7.443, 9.411, 16.465], [8.988, 4.99, 15.954], [0.406, 5.865, 14.332], [4.292, 1.362, 15.628], [1.156, 1.376, 13.638], [6.819, 9.566, 19.924], [1.449, 1.501, 21.149], [10.48, 9.915, 20.059]]}, "structure_after_r2SCAN": {"cell_angstrom": [10.5, 10.5, 31.0], "elements": "O O Si O Si Si Si O O O O Si O O O O O O O Si O Si O Si O Si Si O O Si O Si O O O O O Si O O Si O Si Si O O Si O O O O Si Si O O O Si O Si O O O O O O O O Si O Si Si O Hf O O Hf O Hf O O Hf O Hf O O O O O Hf Hf O O Hf O O O O Hf O O Hf O O O O O O O Hf Hf O O O O Hf O Hf O Hf Hf O O Hf Hf Hf O O Hf O O Hf O Hf O O O O Hf O Hf O O O O O O O O O O O O O Th Po O Po O O Th Th Th O Po Po O O O", "tags": "011100011011011010010101011011011011110001000101111110110001100010011101221111111222212112211211212112111122122121222221122211212222211122112121111111111111111111111111", "positions_angstrom": [[1.367, 3.552, 9.526], [1.809, 7.408, 12.839], [6.865, 4.891, 10.027], [6.653, 4.263, 16.214], [2.68, 0.043, 7.731], [1.785, 3.06, 8.03], [7.221, 2.867, 6.415], [4.84, 2.864, 17.525], [9.322, 0.683, 10.63], [1.906, 1.447, 7.963], [7.626, 2.396, 13.359], [6.852, 0.93, 13.392], [5.672, 4.278, 9.118], [8.443, 1.464, 21.524], [8.834, 9.055, 11.484], [3.459, 10.0, 9.077], [1.844, 2.25, 11.848], [0.466, 3.497, 7.105], [2.461, 7.602, 9.056], [6.216, 5.827, 16.34], [6.526, 1.433, 6.014], [3.4, 7.544, 12.505], [8.234, 2.994, 7.767], [7.93, 10.341, 10.834], [9.153, 5.465, 7.037], [4.689, 7.7, 14.945], [2.162, 3.475, 16.248], [6.089, 9.77, 7.248], [8.605, 0.116, 17.863], [3.564, 2.792, 18.471], [8.081, 5.749, 9.355], [10.29, 9.924, 11.108], [1.345, 4.883, 11.825], [5.876, 3.805, 6.628], [9.788, 1.792, 19.436], [0.671, 10.134, 12.412], [5.874, 5.79, 10.995], [2.035, 3.608, 11.054], [10.291, 7.312, 8.35], [7.688, 7.738, 7.825], [4.943, 3.433, 7.938], [2.931, 9.657, 20.121], [8.811, 6.591, 8.158], [9.366, 3.856, 6.885], [3.839, 0.305, 6.583], [3.707, 8.364, 11.175], [5.399, 0.698, 6.98], [3.637, 4.041, 10.925], [8.039, 5.022, 13.451], [5.504, 6.3, 14.911], [2.691, 0.039, 14.437], [0.786, 6.076, 12.727], [7.213, 3.808, 12.687], [5.242, 8.067, 9.038], [7.569, 3.858, 11.075], [6.42, 1.187, 16.442], [3.756, 8.474, 9.609], [8.5, 3.417, 5.495], [6.584, 8.789, 8.415], [3.86, 6.009, 12.57], [9.972, 6.623, 11.877], [1.533, 9.385, 7.434], [3.312, 3.668, 7.728], [7.314, 9.8, 9.464], [0.016, 0.226, 15.333], [0.505, 9.265, 9.827], [5.182, 1.82, 8.17], [1.488, 10.25, 20.62], [5.594, 3.976, 12.781], [4.699, 4.899, 11.795], [1.046, 8.33, 8.613], [5.299, 1.164, 13.839], [8.526, 9.472, 23.895], [5.028, 0.407, 25.422], [0.623, 3.229, 15.772], [8.553, 0.148, 20.005], [1.54, 6.872, 21.052], [5.114, 5.437, 19.981], [5.206, 6.181, 17.577], [9.777, 8.602, 16.81], [10.282, 2.803, 21.151], [10.274, 5.34, 23.613], [1.522, 4.221, 23.899], [3.276, 0.084, 23.61], [3.274, 5.331, 23.604], [5.002, 6.708, 21.55], [10.276, 0.089, 23.602], [6.494, 3.894, 19.615], [6.944, 2.806, 17.711], [6.776, 6.807, 24.995], [1.524, 0.406, 25.423], [4.945, 4.039, 21.676], [5.101, 0.002, 19.986], [1.522, 2.848, 25.373], [6.749, 1.383, 19.482], [9.856, 6.88, 19.49], [5.021, 2.849, 25.377], [8.565, 5.314, 19.909], [3.274, 2.805, 23.417], [1.938, 7.888, 17.75], [6.732, 2.602, 21.263], [8.523, 5.66, 25.429], [3.369, 4.056, 19.524], [1.609, 3.747, 21.798], [10.449, 4.358, 19.892], [1.44, 9.225, 21.898], [10.275, 8.063, 23.416], [6.775, 8.061, 23.412], [6.849, 7.876, 21.297], [10.276, 6.81, 25.001], [5.025, 5.658, 25.418], [5.016, 9.221, 21.654], [10.276, 2.813, 23.415], [8.469, 3.993, 21.58], [3.276, 6.804, 24.992], [3.275, 8.057, 23.408], [10.277, 1.556, 24.997], [6.777, 0.088, 23.605], [6.776, 1.554, 25.0], [3.309, 2.706, 21.342], [8.604, 9.245, 21.675], [8.526, 0.406, 25.423], [1.525, 9.471, 23.894], [3.276, 1.554, 25.001], [10.192, 7.859, 21.25], [5.07, 1.446, 21.584], [8.525, 8.101, 25.368], [3.284, 7.898, 21.302], [5.024, 8.099, 25.366], [8.527, 2.848, 25.37], [5.025, 4.216, 23.898], [6.776, 5.336, 23.607], [8.526, 4.223, 23.9], [3.172, 2.796, 15.135], [9.015, 7.818, 14.364], [8.551, 6.708, 21.628], [1.528, 8.1, 25.367], [5.027, 9.47, 23.894], [8.718, 2.444, 16.524], [3.947, 7.922, 17.66], [1.527, 5.659, 25.424], [3.264, 7.528, 15.68], [6.77, 2.809, 23.419], [10.599, 6.029, 16.897], [6.822, 0.46, 11.794], [4.41, 8.321, 13.497], [7.6, 10.275, 14.186], [3.72, 1.608, 19.545], [3.658, 6.9, 19.452], [8.441, 4.404, 18.084], [2.273, 2.4, 17.562], [6.818, 6.492, 19.778], [7.606, 6.667, 16.378], [0.843, 7.832, 15.687], [10.202, 1.273, 17.199], [4.626, 9.657, 18.219], [8.242, 7.104, 12.734], [2.502, 4.857, 16.954], [5.455, 8.711, 15.943], [1.369, 5.858, 18.839], [7.819, 9.182, 16.165], [9.177, 4.745, 15.904], [0.387, 5.79, 14.247], [4.483, 1.117, 15.694], [1.228, 1.163, 13.764], [6.87, 9.348, 19.862], [1.51, 1.309, 21.061], [10.579, 9.73, 19.954]]}, "run_times": ["melt and quench of 2 cells with the learned potential PET-MAD, 64 runs (168 atoms): 4,283 to 6,099 s each on 4 vCPUs (AMD EPYC).", "r²SCAN relaxation, 128 runs (168 atoms): 510 to 3,477 s each on 16 vCPUs (AMD EPYC, Intel Xeon).", "HSE06 single point, 4 runs (168 atoms): 760 to 1,526 s each on 16 vCPUs (AMD EPYC, Intel Xeon)."]}